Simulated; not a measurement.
{"formula": "CsCdBr3", "space_group": "P6_3/mmc", "property": "point defect", "of": {"defect": "interstitial Cd"}, "method": {"name": "HSE06 supercell at one k-point, with the atoms held where r²SCAN+rVV10 left them after a search in PBEsol, and corrected for its size", "program": "VASP 6.6.1, with our DFT code for the band gap and the permittivities, and pydefect 0.10.1 for the correction"}, "notes": ["Charges from +2 to 0 were calculated, in a supercell of 50 atoms whose images lie 10.1 Å apart. There, at one mean-value k-point, away from Γ, VASP relaxed seven defect structures with PBEsol, and then, with r²SCAN+rVV10, the best at each charge that the defect held. A relaxation stops, often at its first step in the second functional, once it is predicted to gain under 4 meV more in the first or 8 meV in the second, and that gain is counted. One that runs out of steps may have up to 50 meV left. The size correction (after Kumagai and Oba) uses a static permittivity of 6.8 to 10.9 by axis.", "Each charge's spin was chosen at a k-point that splits degenerate levels, and in PBEsol unless another came close there, so a higher one may be the true one. Only its likeliest places were calculated, so a lower one may have been missed. Only the nearest neighbours are listed, so longer bonds may be left out.", "The remaining notes are on the crystal's structure and ground state.", "The gap of a halide in r²SCAN+rVV10 is typically 25 to 35% too narrow, by our tests."], "caution": "Some of these results are doubtful; see the notes after them.", "structure": {"cell": {"a": 7.637, "c": 6.656}, "sites": [["Cs", "2c", "1/3", "2/3", 0.25], ["Cd", "2a", 0, 0, 0], ["Br", "6h", 0.8321, 0.6642, 0.25]], "relaxed_in": "r²SCAN+rVV10", "starting_structure": "a measured one from the Crystallography Open Database"}, "values": {"host_band_gap_eV": 4.12, "stable_charges": [2, 1, 0], "further_charges_may_be_stable": true, "transition_levels": [{"charges": "+2/+1", "above_valence_band_eV": 2.39, "below_conduction_band_eV": 1.73}, {"charges": "+1/0", "above_valence_band_eV": 2.64, "below_conduction_band_eV": 1.48}]}, "ground_state": {"method": "r²SCAN+rVV10", "program": "our DFT code", "energy_above_hull_meV_per_atom": 0, "magnetic_order": "none"}, "notes_on_the_results": {"notes": ["VASP then ran HSE06 on three of the defect's structures and on the perfect cell, with the atoms held. Those are the states that were stable in r²SCAN or might become so, and the hybrid hasn't tested any other charge. The valence-band top is the perfect cell's highest level, moved by r²SCAN's step from its k-point to the true top, and the gap of 4.1 eV is HSE06's by our DFT code.", "As the Fermi level rises through the gap, the defect's charge goes from +2 to +1, then 0. (+2/+1) lies 2.39 eV above the valence-band top and 1.73 eV below the conduction-band bottom. (+1/0) lies 2.64 eV above the valence-band top and 1.48 eV below the conduction-band bottom. No negative state was found to be stable in the gap.", "Counting from the valence-band top, the study from r²SCAN+rVV10's energies, in the same gap, has (+2/+1) at 2.32 eV; (+1/0) at 2.64 eV.", "At a charge of +2, it has 4 Br at 2.64 to 2.71 Å. At a charge of +1, with one unpaired electron and 52% of the atoms' spin on one Cd, it has 4 Br at 2.88 to 2.90 Å and 2 Cs at 3.40 Å. At a charge of 0, it has 4 Br at 3.17 Å, 2 Cs at 3.38 Å and 2 Cd at 3.78 Å.", "No run was made at a negative charge, since the search stops where PBEsol shows no level of the defect's own for more electrons, so such a state isn't ruled out.", "HSE06 often makes so wide a gap too narrow, by a few tenths of an eV or, in the widest, by over 2 eV, so levels may lie further from one edge or both than is given, and one just inside the true gap may be missed.", "The remaining notes are on the crystal's structure and ground state.", "The crystal's relaxation began in space group P6_3mc with 10 atoms in the primitive cell, and ended within 0.03 Å of the higher symmetry of space group P6_3/mmc."], "on_the_method": {"known_error": "This sort of defect wasn't checked systematically, but donors' levels deeper than 0.1 eV were 0.3 eV from measured ones on average, and anion vacancies' 0.5 eV."}}, "run_times": {"this_property": ["Our DFT code, r²SCAN single point, 2 runs (10 atoms): 8 s (36 k-points) and 14 s (150 k-points) on 4 vCPUs (AMD EPYC).", "Our DFT code, r²SCAN single point with band energies, 2 runs (10 atoms, 36 k-points): 10 s (bands at 8 k-points) and 17 s (bands at 40 k-points) on 4 vCPUs (AMD EPYC).", "Our DFT code, HSE06 single point with band energies (10 atoms, 3×3×3 k-mesh, bands at 1 k-point): 64 s on 16 vCPUs (Intel Xeon).", "Our DFT code, r²SCAN single point with band energies (10 atoms, 80 k-points, bands at 4 k-points): 14 s on 4 vCPUs (Intel Xeon 6975P-C).", "Our DFT code, r²SCAN DFPT Γ-point phonons, permittivity and Born charges with their ground state (10 atoms, 36 k-points, further k-points of its own for the field's response): 2.8 min on 4 vCPUs (Intel Xeon Platinum 8175M).", "pydefect, finite-size charge corrections, 9 runs: 2 to 5 s each on 4 vCPUs (AMD EPYC), summing to 26 s.", "Its runs, timed or not, include those on the perfect crystal, and the semilocal search for the defect's structures."]}}